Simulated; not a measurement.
{"material": "amorphous Nb₁O₁.₈₂N₀.₄₅ on 4H-SiC", "family": "amorphous insulators on GaN and silicon carbide", "design": {"channel": "4H-SiC", "host": "Nb", "guest": null, "share": 0.4, "nitrogen": 0.2}, "what": "one cell of amorphous Nb₁O₁.₈₂N₀.₄₅", "formula": "Nb31N15O55", "method": "Quenched from the melt with the learned potential PET-MAD, which also gave the vibrations, and relaxed with its cell in r²SCAN (our DFT code). The gap with vibrations is from one snapshot, so its difference from the gap at rest is noisy. A gap is at Γ. It passes over one filled level for every 20 anions, and up to as many empty ones that are spread over fewer than ten atoms. Our DFT code is version 0.2.0, and VASP is version 6.6.1, in our patched build r10. PET-MAD gives forces in two ways, as the gradient of its energy and by a quicker direct prediction, which needn't agree with it. This cell was quenched with the gradient, and the glasses in the method's own check against measurements with the direct forces. The optical permittivity is from r²SCAN in VASP.", "check_against_measurements": {"summary": "Barriers for holes were compared with 18 photoemission values from three groups, mostly of simple oxides on GaN. A change of insulator within one group's values was 0.63 eV off, against 1.03 eV for predicting no change, but among the metal oxides alone it was hardly better than predicting no change. Barriers for electrons failed the same check (1.6 eV off, no better than no change), and oxynitrides, the interface's own dipole and the other properties are unchecked.", "properties": {"barrier for holes": {"bar": "missed, with an error in a change of 0.63 eV, where 0.5 was allowed and predicting no change gives 1.03", "least_change_taken_as_resolved": "0.65 eV"}}, "failed": {"barrier for electrons": "an error in a change of 1.63 eV, against a bar of 0.50 and 1.60 for predicting no change"}}, "known_limit": "Against 12 measured cases on GaN and SiC, ten of this method's conduction edges were within about 0.8 eV, as often high as low. MgO's was about 3 eV too low, and that of an oxide of Al and Ti 1.5 eV too high. So a change in the barrier for electrons between insulators was no better than predicting none.", "caveats": ["By our own rule, a cell is partly crystallised if its cations' strongest Bragg peak is over half a perfect crystal's. Glassy ones have 0.15 to 0.4 of it, and some lie between.", "The hybrid's gaps of these glasses can miss those of real films by about 2 eV either way. Silica's is 9.9 eV against a measured 8.9 (Afanas'ev and Stesmans, 2000), and MgO's barriers on GaN are 2.3 eV for holes and 0.1 for electrons, against a measured 1.2 and 2.8 (Supardan and colleagues, 2019)."], "quench_ps": 13.8, "partly_crystallised": false, "density_g_cm3": 4.196, "optical_permittivity_zz": 4.895, "gap_ev": {"r2scan": 2.71, "hse06": 3.514, "dielectric_dependent_pbe0": 3.91, "dielectric_dependent_pbe0_with_vibrations": 3.78}, "cations": {"Nb": {"anions_around": 5.355, "median_bond_angstrom": 1.974}}, "largest_force_left_ev_angstrom": 0.014, "structure_from_learned_potential": {"lattice_angstrom": [[11.662, 0.0, 0.0], [0.0, 11.662, 0.0], [0.0, 0.0, 11.662]], "sites_fractional": [["O", 0.6676, 0.748, 0.8015], ["O", 0.2325, 0.1537, 0.0858], ["O", 0.0703, 0.1924, 0.2677], ["O", 0.4818, 0.7153, 0.9893], ["Nb", 0.4958, 0.5501, 0.655], ["N", 0.2623, 0.3459, 0.2367], ["O", 0.1007, 0.1558, 0.8744], ["O", 0.8496, 0.0947, 0.8374], ["N", 0.7667, 0.9095, 0.6783], ["Nb", 0.6412, 0.1559, 0.1861], ["Nb", 0.4427, 0.4096, 0.8932], ["O", 0.2709, 0.12, 0.3374], ["O", 0.6457, 0.6146, 0.2681], ["Nb", 0.9429, 0.2702, 0.2288], ["O", 0.4377, 0.1663, 0.1815], ["O", 0.3477, 0.5479, 0.8848], ["Nb", 0.2394, 0.7242, 0.6638], ["O", 0.9643, 0.2624, 0.7149], ["O", 0.4048, 0.4213, 0.649], ["O", 0.2555, 0.1401, 0.6965], ["Nb", 0.0624, 0.5502, 0.4819], ["O", 0.4706, 0.4419, 0.3143], ["O", 0.061, 0.0029, 0.6855], ["Nb", 0.4209, 0.3314, 0.1934], ["O", 0.9469, 0.8537, 0.8162], ["Nb", 0.1961, 0.2661, 0.3916], ["Nb", 0.0203, 0.5073, 0.7422], ["O", 0.9825, 0.2238, 0.0465], ["N", 0.9996, 0.4199, 0.1966], ["O", 0.0793, 0.2344, 0.4971], ["O", 0.5973, 0.0341, 0.2963], ["N", 0.5636, 0.5069, 0.8059], ["N", 0.2636, 0.7673, 0.0229], ["Nb", 0.6222, 0.9183, 0.7396], ["Nb", 0.9049, 0.8658, 0.147], ["O", 0.3371, 0.9713, 0.8563], ["Nb", 0.4423, 0.7802, 0.5257], ["Nb", 0.3006, 0.0468, 0.1989], ["Nb", 0.4049, 0.8767, 0.9668], ["O", 0.6063, 0.8228, 0.147], ["O", 0.1587, 0.6499, 0.2532], ["Nb", 0.1481, 0.4765, 0.2203], ["N", 0.1478, 0.4445, 0.3952], ["O", 0.7753, 0.5143, 0.4199], ["Nb", 0.4988, 0.5967, 0.313], ["Nb", 0.794, 0.4778, 0.5783], ["Nb", 0.0692, 0.7915, 0.8902], ["Nb", 0.3372, 0.6225, 0.0332], ["N", 0.1249, 0.6081, 0.6255], ["O", 0.5221, 0.8951, 0.6118], ["O", 0.6017, 0.3013, 0.2121], ["O", 0.1608, 0.9752, 0.1376], ["N", 0.4098, 0.6878, 0.6768], ["O", 0.3063, 0.2824, 0.508], ["O", 0.6478, 0.1201, 0.0248], ["O", 0.8009, 0.2971, 0.8975], ["N", 0.5657, 0.9011, 0.9071], ["N", 0.4373, 0.4118, 0.053], ["O", 0.9555, 0.653, 0.4142], ["O", 0.0262, 0.8484, 0.2604], ["Nb", 0.9131, 0.2487, 0.5462], ["Nb", 0.8947, 0.9971, 0.7195], ["O", 0.2126, 0.5259, 0.075], ["N", 0.8533, 0.5353, 0.7461], ["Nb", 0.6496, 0.7782, 0.9857], ["N", 0.768, 0.3255, 0.5885], ["O", 0.5048, 0.7985, 0.3675], ["O", 0.6256, 0.0808, 0.7658], ["O", 0.7878, 0.9257, 0.2399], ["O", 0.0371, 0.782, 0.053], ["O", 0.5687, 0.2871, 0.8723], ["O", 0.7958, 0.1801, 0.1988], ["O", 0.7932, 0.8383, 0.0169], ["O", 0.4752, 0.6121, 0.4801], ["O", 0.8892, 0.2781, 0.3846], ["O", 0.3993, 0.6329, 0.194], ["O", 0.8782, 0.0966, 0.5822], ["O", 0.6584, 0.581, 0.6241], ["O", 0.3394, 0.305, 0.8297], ["Nb", 0.1857, 0.0195, 0.7841], ["Nb", 0.0893, 0.0936, 0.0371], ["O", 0.9537, 0.0055, 0.088], ["N", 0.2867, 0.8052, 0.5295], ["O", 0.1565, 0.3894, 0.6973], ["N", 0.1866, 0.834, 0.7679], ["Nb", 0.2788, 0.3011, 0.6731], ["O", 0.7111, 0.6171, 0.9694], ["Nb", 0.7069, 0.5906, 0.8125], ["Nb", 0.8066, 0.6573, 0.3397], ["O", 0.1154, 0.9624, 0.9281], ["Nb", 0.6825, 0.1828, 0.8815], ["N", 0.9659, 0.4509, 0.5696], ["O", 0.2843, 0.8813, 0.2636], ["O", 0.8558, 0.6969, 0.1979], ["O", 0.0224, 0.4115, 0.8799], ["Nb", 0.1655, 0.8004, 0.1922], ["O", 0.7314, 0.7854, 0.3994], ["O", 0.4122, 0.9633, 0.0955], ["Nb", 0.9609, 0.2651, 0.8724], ["Nb", 0.6364, 0.8775, 0.2901], ["O", 0.06, 0.6346, 0.8416]]}, "structure_after_r2scan": {"lattice_angstrom": [[11.714, -0.075, 0.035], [-0.075, 11.498, -0.005], [0.035, -0.005, 11.665]], "sites_fractional": [["O", 0.6708, 0.7472, 0.7992], ["O", 0.2361, 0.1558, 0.0831], ["O", 0.0706, 0.1907, 0.2694], ["O", 0.4834, 0.7134, 0.9909], ["Nb", 0.4962, 0.5494, 0.6535], ["N", 0.2628, 0.3464, 0.2376], ["O", 0.0953, 0.1591, 0.8718], ["O", 0.8535, 0.0987, 0.841], ["N", 0.7702, 0.9096, 0.6804], ["Nb", 0.6385, 0.1589, 0.1875], ["Nb", 0.4433, 0.4084, 0.8933], ["O", 0.2721, 0.1185, 0.3361], ["O", 0.6424, 0.6205, 0.2633], ["Nb", 0.9426, 0.2661, 0.2293], ["O", 0.4384, 0.1685, 0.1829], ["O", 0.3485, 0.5468, 0.8833], ["Nb", 0.2379, 0.7201, 0.6623], ["O", 0.959, 0.2956, 0.7197], ["O", 0.4067, 0.4183, 0.6455], ["O", 0.2593, 0.133, 0.6939], ["Nb", 0.06, 0.5538, 0.4778], ["O", 0.4691, 0.4448, 0.3174], ["O", 0.0633, 0.9965, 0.6868], ["Nb", 0.4212, 0.3355, 0.1952], ["O", 0.9494, 0.8494, 0.8236], ["Nb", 0.1962, 0.2669, 0.3909], ["Nb", 0.0154, 0.4913, 0.7345], ["O", 0.9873, 0.2269, 0.0492], ["N", 0.9951, 0.4209, 0.2047], ["O", 0.0784, 0.2383, 0.4977], ["O", 0.5986, 0.0352, 0.2995], ["N", 0.5628, 0.5066, 0.8035], ["N", 0.2641, 0.7676, 0.0211], ["Nb", 0.6235, 0.9203, 0.7386], ["Nb", 0.9039, 0.8658, 0.1446], ["O", 0.3407, 0.9711, 0.8553], ["Nb", 0.4401, 0.7816, 0.5251], ["Nb", 0.3015, 0.046, 0.198], ["Nb", 0.4057, 0.8773, 0.9655], ["O", 0.607, 0.8272, 0.144], ["O", 0.1502, 0.6482, 0.2597], ["Nb", 0.1462, 0.4766, 0.2211], ["N", 0.1507, 0.4454, 0.3967], ["O", 0.7712, 0.5098, 0.4106], ["Nb", 0.4969, 0.6028, 0.3113], ["Nb", 0.7916, 0.4789, 0.5704], ["Nb", 0.0721, 0.7821, 0.8915], ["Nb", 0.3376, 0.6208, 0.0318], ["N", 0.1197, 0.6033, 0.6233], ["O", 0.5249, 0.8949, 0.6098], ["O", 0.6019, 0.3066, 0.2128], ["O", 0.161, 0.975, 0.1369], ["N", 0.4063, 0.6866, 0.6773], ["O", 0.3067, 0.2783, 0.506], ["O", 0.643, 0.1181, 0.0266], ["O", 0.8005, 0.2989, 0.9085], ["N", 0.5679, 0.9, 0.9045], ["N", 0.4378, 0.4172, 0.0539], ["O", 0.948, 0.6588, 0.4183], ["O", 0.0243, 0.8504, 0.2611], ["Nb", 0.9138, 0.2534, 0.545], ["Nb", 0.8985, 0.9936, 0.7277], ["O", 0.2118, 0.5242, 0.0767], ["N", 0.8542, 0.5319, 0.7398], ["Nb", 0.6496, 0.7754, 0.9839], ["N", 0.7634, 0.3261, 0.5853], ["O", 0.5012, 0.7972, 0.3653], ["O", 0.6291, 0.0841, 0.7645], ["O", 0.7886, 0.9261, 0.238], ["O", 0.038, 0.7791, 0.056], ["O", 0.5705, 0.2886, 0.8757], ["O", 0.793, 0.1829, 0.1939], ["O", 0.7932, 0.837, 0.0171], ["O", 0.4779, 0.6144, 0.4815], ["O", 0.8859, 0.2669, 0.3851], ["O", 0.3948, 0.6352, 0.1947], ["O", 0.8887, 0.1027, 0.5975], ["O", 0.6599, 0.5805, 0.6228], ["O", 0.3416, 0.3008, 0.8287], ["Nb", 0.1872, 0.0144, 0.7835], ["Nb", 0.0931, 0.0952, 0.0358], ["O", 0.9564, 0.0072, 0.0879], ["N", 0.284, 0.8037, 0.5299], ["O", 0.1612, 0.385, 0.6958], ["N", 0.1901, 0.8311, 0.7695], ["Nb", 0.2823, 0.2965, 0.6717], ["O", 0.7104, 0.6131, 0.9666], ["Nb", 0.7088, 0.5887, 0.8094], ["Nb", 0.8045, 0.6581, 0.3387], ["O", 0.1192, 0.9627, 0.9288], ["Nb", 0.6826, 0.1839, 0.8856], ["N", 0.9635, 0.4457, 0.5579], ["O", 0.282, 0.88, 0.2639], ["O", 0.8555, 0.6951, 0.1967], ["O", 0.0227, 0.4181, 0.8897], ["Nb", 0.1605, 0.8004, 0.193], ["O", 0.7285, 0.7866, 0.4003], ["O", 0.4136, 0.9643, 0.0949], ["Nb", 0.9605, 0.2708, 0.8794], ["Nb", 0.6362, 0.8773, 0.2892], ["O", 0.0635, 0.6304, 0.8373]]}, "run_times": ["r²SCAN and HSE06 on the channel's crystal in our DFT code (8 atoms): 8 s on 16 vCPUs (Intel Xeon).", "melt and quench of the insulator on the channel with PET-MAD, 10 runs (274 atoms): 786 to 1,863 s each on 16 vCPUs (AMD EPYC, Intel Xeon).", "r²SCAN relaxation of the stack in our DFT code, 10 runs (370 atoms): 234 to 941 s each on 16 vCPUs (AMD EPYC, Intel Xeon).", "melt, quench and vibrations of the glass with PET-MAD, on its energy's gradient, 6 runs (101 atoms): 2,544 to 3,145 s each on 4 vCPUs (AMD EPYC).", "r²SCAN relaxation of the glass in our DFT code, 6 runs (101 atoms): 248 to 1,677 s each on 16 vCPUs (AMD EPYC, Intel Xeon).", "levels of the glass in our DFT code, once with HSE06 and twice with dielectric-dependent PBE0, 6 runs (101 atoms): 246 to 485 s each on 16 vCPUs (AMD EPYC, Intel Xeon)."]}